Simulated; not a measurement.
{"formula": "ScGa(BO3)2", "space_group": "R-3", "property": "quasiparticle band gap", "method": {"name": "G₀W₀ from r²SCAN, without phonons or spin–orbit coupling, but for the values that name the coupling", "program": "dft", "known_error": "In our tests on 11 crystals to which it gave over 7 eV, G₀W₀ from r²SCAN missed the measured band gap by 0.45 eV on average and by up to 0.9, and was too wide in all five oxides and too narrow in three of four fluorides."}, "notes": ["For the gap with spin–orbit coupling, each band edge is moved as the coupling moves it in r²SCAN.", "Excitons absorb light below this gap: by some tens of meV in a covalent semiconductor, by up to several tenths of an eV in an oxide, and by 1 to 4 eV where molecular ions or separate groups, such as NO₂⁻ or VO₄³⁻, hold them.", "The DFT code gives the quasiparticle levels, and our own scripts extrapolate them in plane waves and k-points and interpolate them onto a denser mesh of k-points.", "Coordinates of k are in the reciprocal axes of the conventional cell."], "structure": {"cell": {"a": 4.659, "c": 14.808}, "sites": [["Sc", "3a", 0, 0, 0], ["Ga", "3b", 0, 0, 0.5], ["B", "6c", 0, 0, 0.2442], ["O", "18f", 0.0129, 0.3018, 0.2461]], "relaxed_in": "r²SCAN", "starting_structure": "a calculated one, made by putting other elements into a structure from the Materials Project or the Crystallography Open Database and relaxing it with the learned potential PET-OMat"}, "values": {"band_gap_eV": 7.82, "gap_type": "indirect", "valence_top_at": "zone-boundary point k = (0.5, 0, 0.5)", "conduction_bottom_at": "zone-boundary point k = (0, 0.5, 1)", "least_direct_gap_eV": 8.02, "least_direct_gap_at": "zone-boundary point k = (0.5, 0, 0.5)", "numerical_error_eV": 0.07, "quasiparticle_weight_at_valence_top": 0.79, "quasiparticle_weight_at_conduction_bottom": 0.8, "gap_between_the_same_states_in_r²SCAN_eV": 5.04, "gap_between_the_same_states_with_bare_exchange_eV": 17.9, "band_gap_with_spin_orbit_eV": 7.82, "least_direct_gap_with_spin_orbit_eV": 8.02}, "ground_state": {"method": "r²SCAN", "program": "dft", "energy_above_hull_meV_per_atom": 0, "band_gap_eV": 5.04, "magnetic_order": "none"}, "notes_on_the_results": {"notes": ["On 64 k-points, with the screening and the empty bands cut off at 100 eV, G₀W₀'s gap is an unconverged 7.55 eV. Extrapolating the mesh, from 32 and 64 points, changes that by 0.00 eV. Extrapolating the basis, by runs with harder PAW files and cutoffs of up to 260 eV on a coarser mesh, and by a remainder that is fitted to higher cutoffs in small cells, changes it by +0.27 eV. The numerical error is about ±0.07 eV, mostly from the basis.", "Leaving out phonons usually makes so wide a gap wider than the real one, but G₀W₀ itself can fall short here, and the two errors then partly cancel: against measured gaps with the phonons' narrowing removed, G₀W₀ from r²SCAN was 0.3 eV too narrow in MgO and 0.9 in LiF.", "Spin–orbit coupling changes r²SCAN's gap by under 0.02 eV."]}, "run_times": {"this_property": ["G₀W₀@r²SCAN quasiparticle energies with their ground state, 6 runs (10 atoms): from 7 s (2×2×2 k-mesh, 244 bands, 100 eV screening cutoff) to 29 s (2×2×2 k-mesh, 920 bands, 260 eV screening cutoff) on 4 vCPUs (AMD EPYC), summing to 89 s.", "r²SCAN single point with band energies (10 atoms, 100 k-points, bands at 10 k-points): 5 s on 4 vCPUs (Intel Xeon 6975P-C).", "r²SCAN+SOC single point with band energies (10 atoms, 100 k-points, with a search for the band edges over many further k-points): 3 s on one H100 GPU.", "Together these used 6.3 vCPU-minutes and 3 s of an H100."]}}